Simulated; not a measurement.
{"formula": "Rb2Ni3Se4", "space_group": "Fddd", "property": "band gap", "method": {"name": "HSE06, without phonons or spin–orbit coupling, but for the values that name the coupling", "program": "dft", "known_error": "In our tests on eight compounds of Cr, Fe, Co or Ni without moments, HSE06's gap was always wider than the measured one, by 0.5 to 2.3 eV, about as much as it lay above plain r²SCAN's."}, "notes": ["HSE06's band edges were sought on its k-mesh, at points where the ground state's bands lie at or near their edges, and where its own levels pointed to a narrower gap. So a place that symmetry doesn't fix is usually taken from those bands, and is only rough.", "Coordinates of k are in the reciprocal axes of the conventional cell."], "values": {"band_gap_eV": 1.81, "gap_type": "indirect", "valence_top_at": "near k = (0.67, 0, 0)", "conduction_bottom_at": "near k = (0.2, 0.6, 0)", "least_direct_gap_eV": 2.08, "least_direct_gap_at": "near k = (0.27, 0.78, 0)", "band_gap_with_spin_orbit_eV": 1.8}, "structure": {"origin_choice": 2, "cell": {"a": 6.056, "b": 10.578, "c": 28.05}, "sites": [["Rb", "16g", 0.125, 0.125, 0.5478], ["Ni", "8a", 0.125, 0.125, 0.125], ["Ni", "16g", 0.125, 0.125, 0.3746], ["Se", "32h", 0.1224, 0.2913, 0.0706]], "relaxed_in": "r²SCAN", "starting_structure": "a calculated one from the Materials Project"}, "ground_state": {"method": "r²SCAN", "program": "dft", "energy_above_hull_meV_per_atom": 0, "band_gap_eV": 0.74, "magnetic_order": "none"}, "notes_on_the_results": {"notes": ["The gap with spin–orbit coupling is HSE06's, less the 0.01 eV that the coupling takes from the gap in r²SCAN on this structure."]}, "run_times": {"this_property": ["HSE06 single point with band energies (18 atoms, 50 k-points, bands at 8 k-points): 63 s on 32 vCPUs (AMD EPYC).", "r²SCAN+SOC single point with band energies (18 atoms, 36 k-points, with a search for the band edges over many further k-points): 48 s on 16 vCPUs (AMD EPYC).", "Together these used 46 vCPU-minutes.", "Of these, the runs added for a study of the band edges with spin–orbit coupling (methods run: r²SCAN+SOC) used 13 vCPU-minutes.", "A calculation may also rest on runs that weren't added for it."]}}